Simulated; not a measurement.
{"formula": "Ti5NiZn4", "space_group": "P4/mmm", "property": "optical response and colour of a metal", "method": {"name": "r²SCAN", "program": "dft", "known_error": "In our tests on 21 metals, its reflectance near 633 nm missed the measured one by 4 percentage points in the median, but by 19 to 28 in copper, TiN and AuAl₂, and in an earlier test by 38 in VN."}, "notes": ["The spectrum is that of independent particles, without local fields or spin–orbit coupling. The free electrons' damping isn't calculated, but taken as 0.1 eV. The transitions between bands are smeared by 0.1 eV, and their lifetimes, which would smooth peaks and dips, are left out.", "A reflectance is a flat surface's at normal incidence, and the colour is that of its mirror reflection in daylight. They and ε are means over polarisations. The film is free-standing and has that mean ε, and the sunlight is AM1.5G. The sphere is far smaller than the wavelength, and a value for a range is a mean over photon energy.", "These are the figures of the magnetic order that is given, and can change much with that order. The plasma energy and colour can be far off if the moments are false.", "The lowest plasmon is taken as the first energy at which ε₁ rises through zero with an ε₂ under 2, or under 5 if that zero is sharp. The strongest peak of energy loss can lie far higher. Over 8 eV ε₁ often grazes zero, so the plasmon can be many eV wide, and another zero could have counted. Its energy hasn't been tested against measurement.", "The remaining notes are on the crystal's structure and ground state.", "r²SCAN can give a metal moments that are too large, or that the real one lacks, and can choose the wrong order."], "caution": "The crystal's structure or ground state is in some doubt; see the notes after the results.", "structure": {"cell": {"a": 2.813, "c": 18.91}, "sites": [["Ti", "1a", 0, 0, 0], ["Ti", "2g", 0, 0, 0.2047], ["Ti", "2g", 0, 0, 0.4101], ["Ni", "1d", 0.5, 0.5, 0.5], ["Zn", "2h", 0.5, 0.5, 0.1023], ["Zn", "2h", 0.5, 0.5, 0.3068]], "relaxed_in": "r²SCAN", "starting_structure": "a calculated one from the Alexandria database"}, "values": {"unscreened_plasma_energy_of_free_electrons_eV": 4.28, "least_unscreened_plasma_energy_over_polarisations_eV": 3.19, "polarisation_of_plasmon_and_onset": "across c", "lowest_plasmon_eV": 15.03, "interband_onset_eV": null, "reflectance_percent": {"450 nm": 51, "550 nm": 49, "633 nm": 50, "650 nm": 50}, "permittivity_at_633_nm": {"ε1": 1.3, "ε2": 17}, "interband_ε2": {"0.5 eV": 55, "0.75 eV": 37, "1 eV": 24, "1.25 eV": 21, "1.5 eV": 21, "2 eV": 17, "3 eV": 15, "5 eV": 7.0}, "colour_CIELAB": {"L*": 76, "a*": 1, "b*": -2, "C*": 2}, "sunlight_absorbed_by_an_opaque_piece_percent": 43, "daylight_through_a_10_nm_film_percent": 26, "width_of_hyperbolic_range_eV": 0.0, "absorption_of_a_small_sphere_in_water_um2_per_um3": {"400 to 700 nm": 15, "700 to 1350 nm": 6.5}, "mean_interband_ε2_from_800_to_2500_nm": 29}, "ground_state": {"method": "r²SCAN", "program": "dft", "energy_above_hull_meV_per_atom": 28, "magnetic_order": "ferrimagnetic", "kind_of_order_is_decided_in_this_method": false}, "notes_on_the_results": {"notes": ["The free electrons' plasma energy is 4.28 eV (4.7 across c and 3.2 along c). The plasmon is given for light polarised across c, where the crystal conducts best. That polarisation's ε₁ first rises through zero at 1.70 eV, but with an ε₂ of 18 that is too damped to count as a plasmon. The lowest zero that is sharp, or has little loss, is the plasmon at 15.03 eV.", "Up to 8 eV, the mean ε₂ of the transitions between bands has a local peak of 10 at 6.3 eV. For light polarised across c, the ε₂ of the transitions between bands is already over 1 at 0.3 eV, the lowest energy that is looked at, so no onset is given. A clear window, in which it stays under 1 just above the plasmon, is looked for only where the plasmon lies under 5 eV.", "The absorption of a small sphere of it in water has no strong, clear peak between 0.5 and 5 eV, but rises to 53 μm² per μm³ by 5 eV. The sphere's plasmon needs ε₁ near −3.5 and a small ε₂.", "From 5.91 eV to 6.57 eV, ε₁ is negative for one polarisation and positive for another, and that is the widest of several such stretches. But to count as hyperbolic it has to be larger in size than ε₂ in both, and no such range is 0.05 eV wide. Within that stretch it comes nearest at 6.36 eV, where ε is −3.2 + 11i across c and 1.3 + 8.2i along c.", "The remaining notes are on the crystal's structure and ground state.", "The crystal's relaxation moved far from the starting structure.", "The magnetic order is undecided, since the lowest states are too close to rank with confidence."]}, "run_times": {"this_property": ["r²SCAN single point with independent-particle optics (10 atoms, 676 k-points, 338-point k-mesh for the optics, 144 bands, k·p interpolation between the k-points, spin-polarised): 71 s on 16 vCPUs (AMD EPYC)."]}}